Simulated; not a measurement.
{"formula": "Sr2V3O9", "space_group": "Cc", "property": "band gap", "method": {"name": "HSE06, without phonons or spin–orbit coupling", "program": "dft", "known_error": "In our tests on seven magnetic oxides of Ti or V, HSE06's gap was 0.9 to 2.2 eV wider than the measured one."}, "notes": ["Whether the gap is direct is judged in the zone of the magnetic cell, which is twice as large as the crystal's primitive cell and folds its bands.", "Excitations within a partly filled d shell can absorb light far below this gap.", "The remaining notes are on the crystal's structure and ground state.", "r²SCAN+U can choose the wrong magnetic order, or give one to a crystal that really has none.", "A U can give moments to a compound with one d electron that really has none, as it does the metal SrVO₃, and VO₂, whose ions really pair."], "values": {"band_gap_eV": 3.11, "gap_type": "indirect, but nearly direct", "least_direct_gap_eV": 3.13, "sizes_of_the_largest_moments_within_atomic_spheres_μB": {"V": 0.72}}, "structure": {"cell": {"a": 7.555, "b": 16.254, "c": 6.96, "beta": 119.86}, "sites": [["Sr", "4a", 0, 0.0483, 0], ["Sr", "4a", 0.0033, 0.3745, 0.5007], ["V", "4a", 0.0016, 0.4211, 0.0008], ["V", "4a", 0.0024, 0.1602, 0.5028], ["V", "4a", 0.22, 0.2448, 0.2195], ["O", "4a", 0.0023, 0.2126, 0.0093], ["O", "4a", 0.1161, 0.0988, 0.7289], ["O", "4a", 0.1435, 0.3601, 0.2379], ["O", "4a", 0.1646, 0.4821, 0.9722], ["O", "4a", 0.1702, 0.2236, 0.4726], ["O", "4a", 0.3343, 0.2746, 0.0279], ["O", "4a", 0.3381, 0.0193, 0.5319], ["O", "4a", 0.3618, 0.1388, 0.2616], ["O", "4a", 0.3885, 0.4025, 0.7794]], "relaxed_in": "r²SCAN+U (U = 1 eV on V)", "starting_structure": "a calculated one from the Materials Project"}, "ground_state": {"method": "r²SCAN+U", "program": "dft", "energy_above_hull_meV_per_atom": 0, "band_gap_eV": 1.58, "magnetic_order": "antiferromagnetic"}, "run_times": {"this_property": ["HSE06 single point with band energies (56 atoms, 12 k-points, bands at 6 k-points, spin-polarised): 2.4 min on 32 vCPUs (AMD EPYC)."]}}